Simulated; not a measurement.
{"formula": "CaY2Cu2AgIn3", "space_group": "Amm2", "property": "electric field gradients and quadrupole couplings", "method": {"name": "r²SCAN", "program": "dft", "known_error": "In our tests on 74 crystals, 83 quadrupole couplings of various elements lay typically 10% from the measured ones, and within 25% four times in five, though small ones can be far off."}, "notes": ["The gradients are for atoms at rest. Vzz is the tensor's principal value of largest size. A coupling is the size of eQVzz/h, for the isotope's tabulated quadrupole moment Q (Stone, IAEA, INDC(NDS)-0833, 2021). A site's number counts its element's sites in the structure's order.", "Spin–orbit coupling is left out, which can move the gradients at and beside In. In our tests it moved some heavy elements' by next to nothing, and Bi's in Bi₂Se₃ by over half."], "caution": "Some of these results are doubtful; see the notes after them.", "values": {"sites": {"Ca": {"Vzz_1e21_V_per_m2": -0.89, "asymmetry": 0.01, "isotope": "43Ca", "quadrupole_coupling_size_MHz": 0.875, "highest_NQR_line_MHz": 0.188}, "Y": {"Vzz_1e21_V_per_m2": 1.77, "asymmetry": 0.07}, "Cu": {"Vzz_1e21_V_per_m2": 4.31, "asymmetry": 0.1, "Vzz_axis": "along a", "isotope": "63Cu", "quadrupole_coupling_size_MHz": 22.9, "highest_NQR_line_MHz": 11.5}, "Ag": {"Vzz_1e21_V_per_m2": 3.93, "asymmetry": 0.34}, "In1": {"Vzz_1e21_V_per_m2": -10.8, "asymmetry": 0.12, "isotope": "115In", "quadrupole_coupling_size_MHz": 202, "highest_NQR_line_MHz": 33.7}, "In2": {"Vzz_1e21_V_per_m2": -7.21, "asymmetry": 0.37, "isotope": "115In", "quadrupole_coupling_size_MHz": 134, "highest_NQR_line_MHz": 22.2}}}, "structure": {"cell": {"a": 3.9, "b": 13.301, "c": 7.647}, "sites": [["Ca", "2a", 0, 0, 0], ["Y", "4d", 0, 0.2041, 0.3879], ["Cu", "4e", 0.5, 0.17, 0.0953], ["Ag", "2a", 0, 0, 0.5932], ["In", "2b", 0.5, 0, 0.3236], ["In", "4e", 0.5, 0.135, 0.7281]], "relaxed_in": "r²SCAN", "starting_structure": "a calculated one from the Open Quantum Materials Database"}, "ground_state": {"method": "r²SCAN", "program": "dft", "energy_above_hull_meV_per_atom": 50, "magnetic_order": "none"}, "notes_on_the_results": {"notes": ["By Löwdin's projections, Cu's d orbitals hold 9.72 electrons, and dxy + dx²−y² − (dxz + dyz)/2 − dz² is −0.01, with z along the axis of Vzz. These counts move charge from anions to cations, so they compare only between sites with like neighbours, and to about 0.03 electron. A positive imbalance makes Vzz more positive, but uneven p orbitals, which aren't counted, often outweigh it.", "At Ca, Y, Ag, In1 and In2, a coarser mesh of k-points may change the gradient by up to a quarter, or by 0.04 × 10²¹ V/m² where it is small."]}, "run_times": {"this_property": ["r²SCAN single point with electric field gradients, 2 runs (9 atoms): 27 s (1,040 k-points) and 43 s (2,048 k-points) on 16 vCPUs (AMD EPYC).", "r²SCAN single point (9 atoms, 480 k-points): 83 s on 4 vCPUs (AMD EPYC).", "Together these used 24 vCPU-minutes."]}}